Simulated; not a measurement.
{"formula": "Y3Au2Zn4", "space_group": "C2/m", "property": "optical response and colour of a metal", "method": {"name": "r²SCAN", "program": "dft", "known_error": "In our tests on 21 metals, its reflectance near 633 nm missed the measured one by 4 percentage points in the median, but by 19 to 28 in copper, TiN and AuAl₂, and in an earlier test by 38 in VN."}, "notes": ["The spectrum is that of independent particles, without local fields or spin–orbit coupling. The free electrons' damping isn't calculated, but taken as 0.1 eV. The transitions between bands are smeared by 0.1 eV, and their lifetimes, which would smooth peaks and dips, are left out.", "A reflectance is a flat surface's at normal incidence, and the colour is that of its mirror reflection in daylight. They and ε are means over polarisations. The film is free-standing and has that mean ε, and the sunlight is AM1.5G. The sphere is far smaller than the wavelength, and a value for a range is a mean over photon energy. The dip is the lowest clear local minimum from 390 to 750 nm, and its place is only rough.", "r²SCAN puts the filled d bands of Au too high, so any transitions from them begin too low, in a true metal by some tenths of an eV.", "The lowest plasmon is taken as the first energy at which ε₁ rises through zero with an ε₂ under 2, or under 5 if that zero is sharp. The strongest peak of energy loss can lie far higher. Over 8 eV ε₁ often grazes zero, so the plasmon can be many eV wide, and another zero could have counted. Its energy hasn't been tested against measurement."], "values": {"unscreened_plasma_energy_of_free_electrons_eV": 4.62, "least_unscreened_plasma_energy_over_polarisations_eV": 4.03, "polarisation_of_plasmon_and_onset": "in the direction in which the crystal conducts best", "lowest_plasmon_eV": 12.81, "interband_onset_eV": null, "reflectance_percent": {"450 nm": 39, "550 nm": 61, "633 nm": 65, "650 nm": 65}, "permittivity_at_633_nm": {"ε1": -8.5, "ε2": 11}, "dip_in_reflectance": {"wavelength_nm": 410, "reflectance_percent": 31}, "interband_ε2": {"0.5 eV": 64, "0.75 eV": 53, "1 eV": 36, "1.25 eV": 20, "1.5 eV": 16, "2 eV": 11, "3 eV": 5.5, "5 eV": 7.9}, "plasmonic_quality_−ε1/ε2_at_633_nm": 0.77, "colour_CIELAB": {"L*": 82, "a*": -4, "b*": 20, "C*": 21}, "sunlight_absorbed_by_an_opaque_piece_percent": 35, "daylight_through_a_10_nm_film_percent": 41, "width_of_hyperbolic_range_eV": 0.0, "absorption_of_a_small_sphere_in_water_um2_per_um3": {"400 to 700 nm": 31, "700 to 1350 nm": 5.2}, "mean_interband_ε2_from_800_to_2500_nm": 36}, "structure": {"cell": {"a": 10.499, "b": 4.479, "c": 8.52, "beta": 113.98}, "sites": [["Y", "2a", 0, 0, 0], ["Y", "4i", 0.3269, 0, 0.34], ["Au", "4i", 0.3962, 0, 0.7293], ["Zn", "4i", 0.0431, 0, 0.3831], ["Zn", "4i", 0.2767, 0, 0.9489]], "relaxed_in": "r²SCAN", "starting_structure": "a calculated one from the Alexandria database"}, "ground_state": {"method": "r²SCAN", "program": "dft", "energy_above_hull_meV_per_atom": 16, "magnetic_order": "none"}, "notes_on_the_results": {"notes": ["The free electrons' plasma energy is 4.62 eV (5.2 at 44° from a, 4.5 along b and 4.0 at 20° from c). The plasmon is given for light polarised in the direction in which the crystal conducts best. That polarisation's ε₁ first rises through zero at 4.03 eV, but with an ε₂ of 5.3 that is too damped to count as a plasmon. The lowest zero that is sharp, or has little loss, is the plasmon at 12.81 eV.", "Up to 8 eV, the mean ε₂ of the transitions between bands has a local peak of 9.4 at 4.4 eV. For light polarised in the direction in which the crystal conducts best, the ε₂ of the transitions between bands is already over 1 at 0.3 eV, the lowest energy that is looked at, so no onset is given. A clear window, in which it stays under 1 just above the plasmon, is looked for only where the plasmon lies under 5 eV.", "At 633 nm, by axis, ε is −10 + 9.4i at 22° from c, −9.2 + 9.9i along b and −6.0 + 14i at 46° from a. Depending on the polarisation, the reflectance runs from 58 to 70%, a contrast of 11 points by the unrounded values.", "Between 0.5 and 5 eV, a small sphere of it in water absorbs with its most prominent peak at 2.61 eV, where its cross-section for each volume is 48 μm² per μm³ and ε is −2.5 + 4.6i for the polarisation that absorbs most. By 5 eV that cross-section has risen further, to 58. The sphere's plasmon needs ε₁ near −3.5 and a small ε₂.", "From 2.80 eV to 4.04 eV, ε₁ is negative for one polarisation and positive for another, and that is the widest of several such stretches. But to count as hyperbolic it has to be larger in size than ε₂ in both, and no such range is 0.05 eV wide. Within that stretch it comes nearest at 3.44 eV, where ε is −2.6 + 6.4i at 51° from a and 2.8 + 6.6i at 28° from c."]}, "run_times": {"this_property": ["r²SCAN single point with independent-particle optics (9 atoms, 375 k-points, 129 bands, k·p interpolation between the k-points): 48 s on 16 vCPUs (AMD EPYC)."]}}